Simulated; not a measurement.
{"formula": "GaRuF6", "space_group": "R-3", "property": "surface energy and band edges", "of": {"face": "(0 1 -1 2)", "termination": "F, with 2 F at 1.35 Å beneath it as cut"}, "method": {"name": "r²SCAN on a slab, with HSE06 for the band edges that are marked so", "program": "dft", "known_error": "Magnets with a gap are untested, and on ten faces of other crystals ionisation energies were on average 0.8 eV too low in r²SCAN and 0.4 eV off in HSE06, and up to 1.7 and 1.1 too low."}, "notes": ["The slab was started in the crystal's magnetic order, and no other was tried at the face.", "The band edges are the crystal's own, and leave out the face's states in the gap.", "The moments are sizes, for each element's outermost atoms, however deep those lie. Each is within a sphere whose radius is about 0.4 of its atom's shortest bond, so a change in that bond at the face changes the value by that alone.", "The cut isn't flat, but goes round some atoms.", "The cut breaks 7.6 Ga–F (1.89 Å) bonds per nm², for the two new faces together.", "The slab's atoms weren't shaken in DFT, so any distortion that orders the orbitals at the face may have been missed. In our tests with a U on six faces whose ions have a choice of orbitals, shaking lowered two surface energies, by 12 and 23%.", "The slab is bare and stoichiometric. A learned potential (PET-OMat) chose its cut and starting positions, from which r²SCAN relaxed it, with its middle held. A reconstruction may have been missed.", "The remaining notes are on the crystal's structure and ground state.", "r²SCAN can choose the wrong magnetic order, or give one to a crystal that really has none."], "caution": "Some of these results are doubtful; see the notes after them.", "structure": {"cell": {"a": 4.955, "c": 13.423}, "sites": [["Ga", "3a", 0, 0, 0], ["Ru", "3b", 0, 0, 0.5], ["F", "18f", 0.0107, 0.3638, 0.7474]], "relaxed_in": "r²SCAN", "starting_structure": "a calculated one from the Alexandria database", "slab": {"atoms": 40, "thickness_A": 18.1, "surface_cell": {"a": 4.95, "b": 5.31, "gamma": 90.0}}}, "values": {"surface_energy_J_per_m2": 0.69, "ionisation_energy_eV": 7.4, "electron_affinity_eV": 6.52, "ionisation_energy_hse06_eV": 9.31, "electron_affinity_hse06_eV": 6.51, "gap_at_face_eV": 0.31, "filled_surface_states_above_valence_top_eV": 0.47, "empty_surface_states_below_conduction_bottom_eV": 0.11, "tensile_surface_stress_averaged_over_directions_N_per_m": 0.5, "outer_atoms_move_out_from_slab_middle_A": {"F": 0.02}, "moment_within_spheres_of_topmost_atoms_μB": {"Ru": 0.58}, "their_moment_within_spheres_in_the_crystal_μB": {"Ru": 0.66}}, "ground_state": {"method": "r²SCAN", "program": "dft", "energy_above_hull_meV_per_atom": 30, "magnetic_order": "ferromagnetic", "kind_of_order_is_decided_in_this_method": false}, "notes_on_the_results": {"notes": ["HSE06 changes the step in potential across the face by 0.7 eV, far more than usual, so its band edges are less sure.", "The remaining notes are on the crystal's structure and ground state.", "The magnetic order is undecided, since the lowest states are too close to rank with confidence.", "Without a U, the gap in r²SCAN of a compound with moments on an open d shell can be several times too narrow.", "The ground state leaves out spin–orbit coupling, which is strong on Ru, and can change or remove the moments, and with them the order and any gap."]}, "run_times": {"this_property": ["The learned potential PET-OMat, first guess at the structure, which DFT may not use (8 atoms): 8 s on 4 vCPUs (AMD EPYC).", "The learned potential PET-OMat, screening and relaxations of candidate slabs, 3 runs (at most 96 atoms): from 86 s (1 face) to 7.7 min (14 faces) on 16 vCPUs (AMD EPYC), summing to 11 min.", "r²SCAN relaxation in a fixed cell, 7 runs (spin-polarised, cell with vacuum): from 53 s (24 atoms, 25 k-points, 6 steps) to 6.9 min (40 atoms, 56 k-points, 7 steps) on 16 vCPUs (Intel Xeon), summing to 21 min.", "r²SCAN single point, 11 runs (spin-polarised): from 22 s (8 atoms, 336 k-points) to 4.6 min (40 atoms, 121 k-points, cell with vacuum) on 16 vCPUs (Intel Xeon), summing to 19 min.", "r²SCAN single point (8 atoms, 312 k-points, spin-polarised): 55 s on 4 vCPUs (Intel Xeon).", "r²SCAN single point with band energies, 3 runs (spin-polarised, cell with vacuum): from 4.3 min (48 atoms, 24 k-points, bands at 29 k-points) to 9.8 min (40 atoms, 121 k-points, bands at 38 k-points) on 16 vCPUs (Intel Xeon), summing to 19 min.", "r²SCAN single point with band energies, 2 runs (8 atoms, bands at 1 k-point, spin-polarised): 9 s (81 k-points) and 18 s (6×6×6 k-mesh) on 4 vCPUs (Intel Xeon).", "HSE06 single point with band energies (8 atoms, 81 k-points, bands at 3 k-points, spin-polarised): 18 s on 16 vCPUs (Intel Xeon).", "HSE06 single point, 3 runs (spin-polarised, cell with vacuum): from 6.0 min (32 atoms, 12 k-points) to 12 min (40 atoms, 12 k-points) on 16 vCPUs (Intel Xeon), summing to 25 min.", "Together these used 25 vCPU-hours.", "These runs were for 3 cuts of its faces together."]}}